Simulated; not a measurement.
{"formula": "Na5Nd4Si4O16F", "space_group": "I-4", "property": "point defect", "of": {"defect": "Cl on O's site", "site": ["O", "8g", 0.106, 0.3835, 0.0293]}, "method": {"name": "r²SCAN supercell at one k-point, searched from several starting structures in PBEsol, corrected for its size, and set against HSE06's band edges", "program": "VASP 6.6.1, with our DFT code for the band edges and the permittivity, and pydefect 0.10.1 for the correction"}, "notes": ["Aligned by the mean electrostatic potential, HSE06's valence-band top lies 0.79 eV below r²SCAN's, and its conduction-band bottom 0.16 eV above r²SCAN's, whose gap is 5.38 eV with the supercell's settings. The 4f electrons of Nd are held in the core, so any band edge, level or trapping that they would bring is left out. Unless it is said below, a deep level stays put while those edges move, so its depth changes by that edge's shift.", "The competing phases have Nd only as trivalent, so a real phase with another valence could raise the defect's least cost.", "The remaining notes are on the crystal's structure and ground state.", "Nd is calculated as trivalent, with its 4f electrons held in the core, so their moment and levels are left out. Its PAW file is pslibrary's, regenerated with an added f projector that was set by agreement with VASP.", "The gap in r²SCAN is usually too narrow, but the 4f levels that are left out, above all Pr's and Tb's, can really lie inside a wide gap, and make the real one narrower still."], "caution": "Some of these results are doubtful; see the notes after them.", "structure": {"cell": {"a": 11.922, "c": 5.483}, "sites": [["Na", "2a", 0, 0, 0], ["Na", "8g", 0.0887, 0.3944, 0.4849], ["Nd", "8g", 0.1171, 0.8159, 0.4788], ["Si", "8g", 0.1016, 0.2476, 0.9905], ["O", "8g", 0.0362, 0.2155, 0.7396], ["O", "8g", 0.0464, 0.184, 0.2231], ["O", "8g", 0.106, 0.3835, 0.0293], ["O", "8g", 0.2021, 0.7697, 0.0532], ["F", "2b", 0, 0, 0.5]], "relaxed_in": "r²SCAN", "starting_structure": "a calculated one from the Materials Project"}, "values": {"host_band_gap_eV": 6.32, "stable_charges": [1, -1], "transition_levels": [{"charges": "+1/-1", "above_valence_band_eV": 5.09, "below_conduction_band_eV": 1.24}], "formation_energy_with_fermi_level_at_valence_band_top_eV": {"+1": -2.03, "0": 3.23, "-1": 8.14}, "formation_energy_with_fermi_level_in_mid_gap_eV": 1.13, "growth_for_these_energies": {"favours_the_defect": "most", "chemical_potentials_from_elements_at_0_K_eV": {"Cl": -3.36, "O": -4.58}, "in_equilibrium_with": ["elemental Si", "solid NaF from the Materials Project", "solid NaCl from the Materials Project", "solid Nd₂Si₂O₇ from the Materials Project", "solid NaNd₉Si₆O₂₆ from the Materials Project"]}, "capture_of_a_carrier": {"charge_before": -1, "captures": "hole", "zero_phonon_line_eV": 4.91, "relaxation_energy_eV": 1.54, "mean_phonon_energy_meV": 69, "huang_rhys_factor": 22.5, "classical_barrier_to_nonradiative_capture_eV": 1.85, "emission_peak_if_radiative_eV": 3.37, "emission_width_at_300_K_eV": 0.82}}, "ground_state": {"method": "r²SCAN", "program": "our DFT code", "energy_above_hull_meV_per_atom": 0, "magnetic_order_without_4f_moments": "none"}, "notes_on_the_results": {"notes": ["Charges from +1 to −1 were calculated, in a supercell of 90 atoms whose images lie 11.8 Å apart. There, at one mean-value k-point, away from Γ, VASP relaxed twelve defect structures with PBEsol, and then, with r²SCAN, the best at each charge that the defect held. A relaxation stops, often at its first step in the second functional, once it is predicted to gain under 4 meV more in the first or 8 meV in the second, and that gain is counted. One that runs out of steps may have up to 50 meV left. The size correction (after Kumagai and Oba) uses a static permittivity of 10.3 to 16.3 by axis. Of three sites it is on the one that is lowest at a charge of +1, by 0.34 and 0.86 eV in PBEsol. Its other charges were started only there, and on another site its levels may differ. Of the four sites that O has, only three were calculated.", "The level (+1/−1) takes more than one electron at once (negative U), and there the charge 0 lies 0.17 eV higher.", "At a charge of +1, it has 1 Si at 2.19 Å, 4 Na at 2.59 to 3.13 Å and 1 Nd at 2.91 Å, where O had 1 Si at 1.63 Å, 4 Na at 2.45 to 3.00 Å and 1 Nd at 2.50 Å, and lies 0.4 Å off the site. At a charge of −1, it has 4 Na at 2.40 to 2.83 Å and 1 Nd at 2.75 Å, where O had 1 Si at 1.63 Å, 4 Na at 2.45 to 3.00 Å and 1 Nd at 2.50 Å (of which 1 Si is now 3.20 Å away), and lies 0.7 Å off the site, and one Si atom has moved 0.9 Å away from the defect's site.", "At a charge of −1 the defect can capture a hole from the valence-band top, which frees 4.91 eV. The atoms then move, by 3.8 amu^½ Å in mass-weighted distance, and give 1.54 eV to phonons, so the emission peaks at 3.37 eV. Of that relaxation, 0.42 eV is the correction for the cell's size, mostly for the ions' polarisation beyond it. The motion and its forces are only those within the cell. By the forces that set off that motion, the phonons' mean energy is 69 meV, and so the Huang–Rhys factor is 22. That makes the band 0.77 eV wide at half its height in the cold, and 0.82 eV at 300 K. The two states' parabolas cross 1.8 eV up, which is the classical barrier to capture without light. Any error in HSE06's gap passes into these energies. This capture is at the level (0/−1), 4.91 eV above the valence-band top and 1.41 eV below the conduction-band bottom. That isn't among the levels above, since the state at a charge of 0 misses being stable by 0.17 eV where it comes nearest. In that state, with one unpaired electron and 72% of the atoms' spin on one Si and two O, it has 4 Na at 2.45 to 2.81 Å, 1 Nd at 2.80 Å, 1 Si at 2.96 Å and 2 O at 2.97 Å, where O had 1 Si at 1.63 Å, 4 Na at 2.45 to 3.00 Å, 1 Nd at 2.50 Å and 2 O at 2.69 Å, and lies 0.6 Å off the site, and one Si atom has moved 0.8 Å away from the defect's site. Stiff modes rule the phonons' mean energy, so the Huang–Rhys factor is a lower bound. The hole is taken from its band's edge, though by this method it first traps itself in this crystal, by 1.01 eV, which would lower the zero-phonon line by as much. In our tests in GaN, this method's emission peaks were 0.15 to 0.9 eV too low.", "Cl₂, F₂ and O₂ are taken as no richer than at 1000 K and 1 bar, and all else is at 0 K. With the Fermi level less than 2.03 eV above the valence-band top its energy is below zero, so it would form until it had pushed the Fermi level back. The supercell's shape and volume were held, and the strain around this Cl reaches its images, so the formation energies may be too high or too low.", "Only the nearest neighbours are listed, so longer bonds may be left out. HSE06 often makes so wide a gap too narrow, by a few tenths of an eV or, in the widest, by over 2 eV, so levels may lie further from one edge or both than is given, and one just inside the true gap may be missed. The edges' error also passes into the formation energies of charged states, and of those with a shallow or localised carrier."], "on_the_method": {"known_error": "Twenty donors' levels were 0.15 eV from measured ones on average, but the seven deeper than 0.1 eV were 0.4 off and the worst 1.4; formation energies were 0.5 eV off for Schottky and Frenkel pairs, nearly all in halides, and a like calculation of neutral oxygen vacancies was 0.8 eV off."}}, "run_times": {"this_property": ["Our DFT code, r²SCAN single point (30 atoms, 24 k-points): 17 s on 4 vCPUs (AMD EPYC).", "Our DFT code, HSE06 single point with band energies (30 atoms, 24 k-points, bands at 1 k-point): 2.0 min on 16 vCPUs (AMD EPYC).", "Our DFT code, r²SCAN single point with band energies (30 atoms, 81 k-points, bands at 4 k-points): 13 s on 16 vCPUs (AMD EPYC).", "Our DFT code, r²SCAN DFPT Γ-point phonons, permittivity and Born charges with their ground state (30 atoms, 24 k-points): 16 min on 16 vCPUs (AMD EPYC).", "pydefect, finite-size charge corrections, 12 runs: 2 to 3 s each on 4 vCPUs (AMD EPYC), summing to 26 s.", "Its runs, timed or not, include those on the perfect crystal, and any on an element, but not those behind its hull of competing phases."]}}